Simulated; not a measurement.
{"formula": "RbK3Te2", "space_group": "P-4m2", "property": "band gap", "method": {"name": "HSE06, without phonons or spin–orbit coupling, but for the values that name the coupling", "program": "dft", "known_error": "In our tests on 150 semiconductors to which it gave 1 to 4 eV, HSE06 missed the measured gap by 0.3 eV on average, and was up to about 1 eV too narrow in ionic ones."}, "notes": ["The change that spin–orbit coupling makes to the gap is from HSE06 made self-consistent with it.", "In our tests on 16 gaps under 4 eV, HSE06 with the coupling was 0.2 eV narrower than measured on average, and it can be 1 eV narrower in an ionic crystal."], "values": {"band_gap_eV": 2.86, "gap_type": "indirect", "valence_top_at": "M", "conduction_bottom_at": "Γ", "least_direct_gap_eV": 2.93, "least_direct_gap_at": "Γ", "band_gap_with_spin_orbit_eV": 2.69, "least_direct_gap_with_spin_orbit_eV": 2.72}, "structure": {"cell": {"a": 5.809, "c": 8.216}, "sites": [["Rb", "1a", 0, 0, 0], ["K", "1b", 0.5, 0.5, 0], ["K", "1c", 0.5, 0.5, 0.5], ["K", "1d", 0, 0, 0.5], ["Te", "2g", 0, 0.5, 0.2569]], "relaxed_in": "r²SCAN+rVV10", "starting_structure": "a calculated one from the Open Quantum Materials Database"}, "ground_state": {"method": "r²SCAN+rVV10", "program": "dft", "energy_above_hull_meV_per_atom": 19, "band_gap_eV": 2.39, "band_gap_with_spin_orbit_eV": 2.23, "magnetic_order": "none"}, "run_times": {"this_property": ["HSE06 single point (6 atoms, 32 k-points): 9 s on 16 vCPUs (AMD EPYC).", "HSE06 single point with band energies (6 atoms, 18 k-points, bands at 1 k-point): 8 s on 16 vCPUs (AMD EPYC).", "HSE06+SOC single point with band energies (6 atoms, 18 k-points, bands at 1 k-point): 26 s on 16 vCPUs (AMD EPYC).", "Together these used 11 vCPU-minutes."]}}